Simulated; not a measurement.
{"material": "NbC", "space_group": "Fm-3m (225)", "method": "Plane-wave PAW DFT in our DFT code, on a perfect, fully ordered crystal, which may really be disordered, or stable only at another pressure or temperature. The main method, r²SCAN, relaxed it at 0 K within its space group, and searched its primitive cell for a lower electronic or magnetic state. Its Fermi surface is in r²SCAN, PBEsol, LAK (the meta-GGA of Lebeda, Aschebrock and Kümmel), HSE06 and r²SCAN with spin–orbit coupling, all from that structure and any moments, with no further search. Spin–orbit coupling is left out unless it's named. The interpolated bands were cut into sheets at a row of energies, for a thermal mean at 295 K, and Chambers's formula was summed over the electrons' semiclassical orbits on them, without magnetic breakdown. Except in any section on phonons, the scattering isn't calculated. Every state is assumed to have either the same mean free path λ or the same relaxation time, whose size then cancels from the weak-field Hall coefficient.", "definitions": "The Hall tensor R is that of E = (R B) × J, and is negative for electrons. Its mean is a third of its trace. The Hall density is 1/|eR|, from that mean, and counts the carriers only for a single round pocket. ρλ is the resistivity times an equal path, and its mean is that of the mean conductivity. The Hall mobility is the size of the mean R over the mean resistivity, so in an anisotropic metal it mixes directions. It's left out where the anisotropy is extreme, or puts it above the mobility for every choice of axes. The ballistic conductance is per area of the named plane. x lies along a, y in the plane of a and b, and z at right angles to both.", "tests": "Our tests, as shares of a Hall tensor's largest component (or of 0.5e-10 m³/C, if that is more), for assumed scattering: in the main method, finer meshes and sheets moved about 4,000 metals' tensors at 0 K by a median 0.3%, about one in 100 by over 10%, and the worst by 56%. Our own sum over the triangles stands in for the orbits where the usual sheets failed, where ρλ differs over tenfold between directions, or where the tensors at 0 and 295 K lie very far apart. In PBEsol, VASP with BoltzTraP2 repeated 131 cells of up to 8 atoms within a median 2.5% for equal paths and 5% for equal times, though a tenth were over about 20% off, and the worst 73%. The finer settings moved the mean transverse magnetoresistance at 100 T nm by a median 0.3% of itself and up to 20%, where it's over 0.001%. HSE06's k-mesh is twice as coarse as the others', and neither it nor the phonons' meshes were tested.", "lab_check": "Our Hall coefficients missed their lab check, which was fixed beforehand for equal paths. In 15 nonmagnetic compounds at room temperature, two of them silicides and none an aluminide, the main method's differed from the measured ones by a median 59%, with one sign wrong, and 5 of 14 elements' signs were wrong too. For equal times the compounds' differed by 57%, with no sign wrong. With the phonons' own scattering they differed by 39%, with no sign wrong, in the 14 that gave a value. Most of the measurements are of films or were read off figures, and three doubtful ones were left out. Other studies of three of our worst misses, which we looked for only afterwards, differ from those used by up to tenfold and lie nearer to ours, so these figures may overstate our errors up to twofold.", "series": ["The C–Nb system: Hall coefficients", "Crystals in Fm-3m with 1 C and 1 X in the primitive cell: Hall coefficients"], "with_the_phonons'_scattering": {"method": "The linearised Boltzmann equation was solved at 295 K, at each functional's own 0 K lattice and without spin–orbit coupling, with harmonic phonons and their couplings from density-functional perturbation theory. It leaves out thermal expansion, anharmonicity, defects and all other scattering. The mean free path is ρλ over the resistivity, averaged over three axes.", "by_method": {"r²SCAN": {"Hall_coefficient_1e-10_m3_C": -0.602, "resistivity_uohm_cm": 24.5, "mean_free_path_nm": 2.93, "Hall_mobility_cm2_V_s": 2.5, "cell_lengths_A": [4.482, 4.482, 4.482]}, "PBEsol": {"Hall_coefficient_1e-10_m3_C": -0.545, "resistivity_uohm_cm": 17.9, "mean_free_path_nm": 3.96, "Hall_mobility_cm2_V_s": 3.0, "cell_lengths_A": [4.45, 4.45, 4.45]}, "RPBE": {"Hall_coefficient_1e-10_m3_C": -0.539, "resistivity_uohm_cm": 22.4, "mean_free_path_nm": 3.23, "Hall_mobility_cm2_V_s": 2.4, "cell_lengths_A": [4.504, 4.504, 4.504]}}, "the_resistivity's_lab_check": "This method missed its lab check. At room temperature the main method differed from the measured phonon-limited resistivities of 10 compounds by a factor of 1.6 on average (7 too low). Studies of one compound can differ by 70%. It differed from 16 less certain values, most of which include defects' resistance, by a factor of 1.9 on average (15 too low)."}, "Hall_coefficient_at_295_K_for_assumed_scattering_1e-10_m3_C": {"r²SCAN": {"equal_mean_free_paths": -0.91, "equal_relaxation_times": -0.925}, "PBEsol": {"equal_mean_free_paths": -0.873, "equal_relaxation_times": -0.869}, "LAK": {"equal_mean_free_paths": -0.933, "equal_relaxation_times": -0.962}, "HSE06": {"equal_mean_free_paths": -0.939, "equal_relaxation_times": -0.968}, "r²SCAN with spin–orbit coupling": {"equal_mean_free_paths": -0.914, "equal_relaxation_times": -0.935}}, "its_mean_for_equal_paths": {"sign": "All 5 methods with a value have it negative, though they share that assumption.", "range_across_methods_1e-10_m3_C": 0.066, "as_percent_of_their_mean_size": 7.2}, "from_that_mean": {"r²SCAN": {"sign": "as of electrons", "Hall_density_1e22_per_cm3": 6.86, "Hall_density_per_atom": 0.771, "Hall_mobility_for_each_nm_of_path_cm2_V_s": 1.27}, "PBEsol": {"sign": "as of electrons", "Hall_density_1e22_per_cm3": 7.15, "Hall_density_per_atom": 0.805, "Hall_mobility_for_each_nm_of_path_cm2_V_s": 1.22}, "LAK": {"sign": "as of electrons", "Hall_density_1e22_per_cm3": 6.69, "Hall_density_per_atom": 0.753, "Hall_mobility_for_each_nm_of_path_cm2_V_s": 1.3}, "HSE06": {"sign": "as of electrons", "Hall_density_1e22_per_cm3": 6.65, "Hall_density_per_atom": 0.748, "Hall_mobility_for_each_nm_of_path_cm2_V_s": 1.31}, "r²SCAN with spin–orbit coupling": {"sign": "as of electrons", "Hall_density_1e22_per_cm3": 6.83, "Hall_density_per_atom": 0.769, "Hall_mobility_for_each_nm_of_path_cm2_V_s": 1.28}}, "by_band_in_r²SCAN_for_equal_paths": {"about": "The bands near the Fermi level, upwards in energy, but for those with next to no part. Two that a screw axis sticks together on a face of the zone count as one.", "bands": [{"percent_of_the_conductivity": 86.9, "part_of_the_mean_Hall_coefficient_1e-10_m3_C": -0.525}, {"percent_of_the_conductivity": 11.7, "part_of_the_mean_Hall_coefficient_1e-10_m3_C": -0.285}, {"percent_of_the_conductivity": 1.4, "part_of_the_mean_Hall_coefficient_1e-10_m3_C": -0.1}]}, "magnetoresistance": {"about": "The rise of the resistivity in a field, in % and to no finer than 0.001, for equal paths. It depends only on the field times the path. A mean is over fields and currents along x, y and z. These values have no lab check.", "transverse_mean": {"r²SCAN": {"100 T nm": 0.27, "1000 T nm": 11.0}, "PBEsol": {"100 T nm": 0.28, "1000 T nm": 11.0}, "LAK": {"100 T nm": 0.25, "1000 T nm": 11.0}, "HSE06": {"100 T nm": 0.25, "1000 T nm": 11.0}, "r²SCAN with spin–orbit coupling": {"100 T nm": 0.26, "1000 T nm": 11.0}}, "longitudinal_mean": {"r²SCAN": {"100 T nm": 0.091, "1000 T nm": 3.0}, "PBEsol": {"100 T nm": 0.096, "1000 T nm": 3.2}, "LAK": {"100 T nm": 0.09, "1000 T nm": 2.9}, "HSE06": {"100 T nm": 0.091, "1000 T nm": 2.9}, "r²SCAN with spin–orbit coupling": {"100 T nm": 0.09, "1000 T nm": 3.0}}}, "Fermi_surface": {"r²SCAN": {"rho_lambda_1e-16_ohm_m2": 7.16, "mean_speed_1e5_m_s": 8.58, "ballistic_conductance_1e15_S_m2": {"(001)": 0.92, "(110)": 1.05, "(111)": 1.11}}, "PBEsol": {"rho_lambda_1e-16_ohm_m2": 7.18, "mean_speed_1e5_m_s": 8.16, "ballistic_conductance_1e15_S_m2": {"(001)": 0.921, "(110)": 1.05, "(111)": 1.1}}, "LAK": {"rho_lambda_1e-16_ohm_m2": 7.16, "mean_speed_1e5_m_s": 8.73, "ballistic_conductance_1e15_S_m2": {"(001)": 0.919, "(110)": 1.05, "(111)": 1.11}}, "HSE06": {"rho_lambda_1e-16_ohm_m2": 7.18, "mean_speed_1e5_m_s": 9.94, "ballistic_conductance_1e15_S_m2": {"(001)": 0.915, "(110)": 1.05, "(111)": 1.1}}, "r²SCAN with spin–orbit coupling": {"rho_lambda_1e-16_ohm_m2": 7.16, "mean_speed_1e5_m_s": 8.58, "ballistic_conductance_1e15_S_m2": {"(001)": 0.92, "(110)": 1.05, "(111)": 1.11}}}, "at_0_K": {"Hall_coefficient_1e-10_m3_C": {"r²SCAN": {"equal_mean_free_paths": -0.91, "equal_relaxation_times": -0.925}}, "largest_change_of_a_component_with_finer_meshes_and_sheets_in_r²SCAN": {"equal_mean_free_paths": {"1e-10_m3_C": 0.0, "percent_of_the_largest_component": 0.0}, "equal_relaxation_times": {"1e-10_m3_C": 0.0, "percent_of_the_largest_component": 0.0}}}, "copper_calculated_likewise": {"Hall_coefficient_at_295_K_1e-10_m3_C": {"with_the_phonons'_scattering": {"r²SCAN": -0.399, "PBEsol": -0.389, "RPBE": -0.477}, "equal_mean_free_paths": {"r²SCAN": -0.357, "PBEsol": -0.358, "LAK": -0.35, "HSE06": -0.375}, "equal_relaxation_times": {"r²SCAN": -0.452, "PBEsol": -0.453, "LAK": -0.444, "HSE06": -0.472}}, "transverse_magnetoresistance_at_100_T_nm_percent": {"r²SCAN": 0.027, "PBEsol": 0.027, "LAK": 0.027, "HSE06": 0.028}}, "structure_in_r²SCAN": {"conventional_cell": {"lengths_A": [4.4818, 4.4818, 4.4818], "angles_deg": [90.0, 90.0, 90.0]}, "primitive_vectors_A": [[0.0, 2.2409, 2.2409], [2.2409, 0.0, 2.2409], [2.2409, 2.2409, 0.0]], "fractional_sites": [["Nb", 0.0, 0.0, 0.0], ["C", 0.5, 0.5, 0.5]]}, "run_times": ["r²SCAN relaxation of the crystal, with a search for lower electronic states, in our DFT code (2 atoms): 13 s on 32 vCPUs (AMD EPYC).", "r²SCAN Fermi sheets at 295 K, with their orbits in a magnetic field, in our DFT code (2 atoms): 96 s on 16 vCPUs (AMD EPYC).", "r²SCAN Fermi sheets at 0 K, with their orbits in a magnetic field, in our DFT code, 2 runs (2 atoms): 17 to 21 s each on 16 vCPUs (AMD EPYC, Intel Xeon).", "PBEsol Fermi sheets at 295 K, with their orbits in a magnetic field, in our DFT code (2 atoms): 67 s on 16 vCPUs (AMD EPYC).", "LAK Fermi sheets at 295 K, with their orbits in a magnetic field, in our DFT code (2 atoms): 68 s on 16 vCPUs (Intel Xeon).", "HSE06 Fermi sheets at 295 K, with their orbits in a magnetic field, in our DFT code (2 atoms): 104 s on 16 vCPUs (Intel Xeon).", "r²SCAN with spin–orbit coupling Fermi sheets at 295 K, with their orbits in a magnetic field, in our DFT code (2 atoms): 38 s on 16 vCPUs (AMD EPYC).", "r²SCAN phonons and their Hall coefficient, in our DFT code (2 atoms): 814 s on 32 vCPUs (Intel Xeon).", "PBEsol relaxation of the crystal, with a search for lower electronic states, in our DFT code (2 atoms): 12 s on 32 vCPUs (AMD EPYC).", "PBEsol phonons and their Hall coefficient, in our DFT code (2 atoms): 439 s on 32 vCPUs (Intel Xeon).", "RPBE relaxation of the crystal, with a search for lower electronic states, in our DFT code (2 atoms): 28 s on 32 vCPUs (Intel Xeon).", "RPBE phonons and their Hall coefficient, in our DFT code (2 atoms): 691 s on 32 vCPUs (AMD EPYC 9755)."]}